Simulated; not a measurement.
{"formula": "SrLa2SnC", "space_group": "P4/mmm", "property": "band gap", "method": {"name": "HSE06, without phonons or spin–orbit coupling, but for the values that name the coupling", "program": "dft", "known_error": "In our tests HSE06 closed several narrow gaps, of up to 0.3 eV, and an optical one of 0.75 eV. A zero can also be false where the real crystal has a lower symmetry."}, "structure": {"cell": {"a": 5.209, "c": 5.345}, "sites": [["Sr", "1a", 0, 0, 0], ["La", "2e", 0, 0.5, 0.5], ["Sn", "1c", 0.5, 0.5, 0], ["C", "1b", 0, 0, 0.5]], "relaxed_in": "r²SCAN", "starting_structure": "a calculated one from the Alexandria database"}, "values": {"band_gap_eV": 0.0, "band_gap_with_spin_orbit_eV": 0.0}, "ground_state": {"method": "r²SCAN", "program": "dft", "energy_above_hull_meV_per_atom": 80, "band_gap_eV": 0.0, "band_gap_with_spin_orbit_eV": 0.0, "magnetic_order": "none"}, "notes_on_the_results": {"notes": ["The valence and conduction bands overlap, by at least 0.50 eV.", "When HSE06 is made self-consistent with spin–orbit coupling, any gap is still under 0.05 eV."]}, "run_times": {"this_property": ["HSE06 single point with band energies (5 atoms, 5×5×5 k-mesh, bands at 9 k-points): 13 s on 16 vCPUs (AMD EPYC).", "HSE06+SOC single point with band energies (5 atoms, 5×5×5 k-mesh, bands at 2 k-points): 78 s on 16 vCPUs (AMD EPYC).", "Together these used 24 vCPU-minutes."]}}